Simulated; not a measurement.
{"formula": "AgPdF5", "space_group": "Immm", "property": "a calculation that gave no result", "of": {"calculation": "magnetocrystalline anisotropy", "settings": {"functional": "r2SCAN", "self-consistent": false}}, "method": {"name": "magnetocrystalline anisotropy, for the crystal as relaxed in r²SCAN", "program": "dft"}, "notes": ["The remaining notes are on the crystal's structure and ground state.", "Without a U, r²SCAN can turn an insulating oxide or halide with moments into a metal.", "r²SCAN can give a metal moments that are too large, or that the real one lacks, and can choose the wrong order."], "caution": "The crystal's structure or ground state is in some doubt; see the notes after the results.", "structure": {"cell": {"a": 3.987, "b": 6.517, "c": 8.118}, "sites": [["Ag", "2a", 0, 0, 0], ["Pd", "2c", 0.5, 0.5, 0], ["F", "2d", 0.5, 0, 0.5], ["F", "4h", 0, 0.2971, 0.5], ["F", "4i", 0, 0, 0.2595]], "relaxed_in": "r²SCAN", "starting_structure": "a calculated one from the Alexandria database"}, "ground_state": {"method": "r²SCAN", "program": "dft", "energy_above_hull_meV_per_atom": 22, "magnetic_order": "ferromagnetic", "kind_of_order_is_decided_in_this_method": false}, "notes_on_the_results": {"notes": ["The anisotropy is not settled, since the spins' response to spin–orbit coupling could not be solved.", "The remaining notes are on the crystal's structure and ground state.", "The magnetic order is undecided, since the lowest states are too close to rank with confidence."]}, "run_times": {"this_calculation": ["r²SCAN single point with force-theorem magnetic anisotropy, stopped by an error (7 atoms, 360 k-points, spin-polarised): 25 s on 16 vCPUs (AMD EPYC)."]}}